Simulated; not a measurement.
{"formula": "Li3Sb11S18", "space_group": "P1", "property": "orbital make-up of the electronic states", "method": {"name": "r²SCAN+rVV10, with Löwdin's projections of the states", "program": "our DFT code", "known_error": "In our tests on 61 crystals, our DFT code and VASP agreed within 0.05 eV on a centre and 1 point on a share nine times in ten, but another choice of orbitals often changes a share by 10 to 60% of itself, and typically moves a centre by 0.1 eV, or by 0.3 for an early metal's d and 0.7 for a metal's p."}, "notes": ["Our DFT code projects the states on free atoms' orbitals, made orthogonal by Löwdin's method, and our own script averages over energy, so counts and shares are approximate.", "A shell's centre is the mean energy of the middle 80% of its filled states, over all its element's atoms, and its marks are the means around their 10% and 90% points. Its count includes its share of the bonds, so a formally empty shell has one too.", "Energies are from the valence-band top, and states are counted down to −17 eV. A shell may have gaps between its marks, so its centre is a mean and needn't be a level. Weight in a distant band can pull a mark far out, and the centre too.", "The shares of the highest filled and the lowest empty state are means over any states that are degenerate with them. Those within 0.3 eV can differ, since a flatter band nearby can outweigh that state.", "The rest of the states lies in shells that aren't named, such as most elements' outer s, or in no orbital, as between the atoms. Most metals' empty p shells aren't projected on, so their neighbours' counts and shares take in part of that weight.", "These states are calculated without spin–orbit coupling, which would split Sb 5p.", "The remaining notes are on the crystal's structure and ground state.", "The gap in r²SCAN+rVV10 is typically 20 to 30% too narrow, by our tests."], "structure": {"cell": {"a": 6.736, "b": 8.086, "c": 15.39, "alpha": 105.33, "beta": 91.03, "gamma": 107.89}, "sites": [["Li", "1a", 0, 0, 0], ["Li", "1a", 0.0139, 0.4531, 0.0026], ["Li", "1a", 0.885, 0.7786, 0.6982], ["Sb", "1a", 0.1183, 0.6436, 0.3146], ["Sb", "1a", 0.1352, 0.1169, 0.3123], ["Sb", "1a", 0.293, 0.0791, 0.5755], ["Sb", "1a", 0.3006, 0.5617, 0.5869], ["Sb", "1a", 0.4607, 0.8832, 0.1266], ["Sb", "1a", 0.5059, 0.3884, 0.1074], ["Sb", "1a", 0.515, 0.5534, 0.8926], ["Sb", "1a", 0.5404, 0.0271, 0.8816], ["Sb", "1a", 0.7052, 0.351, 0.4234], ["Sb", "1a", 0.7083, 0.839, 0.4638], ["Sb", "1a", 0.8967, 0.2664, 0.6987], ["S", "1a", 0.0201, 0.1717, 0.5082], ["S", "1a", 0.1384, 0.5882, 0.7346], ["S", "1a", 0.1539, 0.1115, 0.7261], ["S", "1a", 0.2014, 0.0579, 0.1475], ["S", "1a", 0.2102, 0.5923, 0.155], ["S", "1a", 0.2734, 0.2606, 0.967], ["S", "1a", 0.286, 0.7454, 0.9686], ["S", "1a", 0.437, 0.0274, 0.3556], ["S", "1a", 0.4532, 0.4945, 0.3892], ["S", "1a", 0.5469, 0.4087, 0.6209], ["S", "1a", 0.5779, 0.8643, 0.635], ["S", "1a", 0.7132, 0.1631, 0.0393], ["S", "1a", 0.7259, 0.6417, 0.041], ["S", "1a", 0.7814, 0.8325, 0.8574], ["S", "1a", 0.801, 0.3165, 0.8558], ["S", "1a", 0.8484, 0.3386, 0.2706], ["S", "1a", 0.8623, 0.7995, 0.2881], ["S", "1a", 0.9664, 0.7137, 0.5091]], "relaxed_in": "r²SCAN+rVV10", "starting_structure": "a calculated one from the Alexandria database"}, "values": {"filled_shells": {"Sb 5s": {"electrons_per_atom": 1.8, "centre_eV": -8.27, "lower_mark_eV": -13.8, "upper_mark_eV": -1.3}, "Sb 5p": {"electrons_per_atom": 2.4, "centre_eV": null, "lower_mark_eV": null, "upper_mark_eV": -1.6}, "S 3p": {"electrons_per_atom": 4.7, "centre_eV": -2.72, "lower_mark_eV": -6.0, "upper_mark_eV": -0.8}}, "shares_within_0.3_eV_of_the_valence_band_top_percent": {"S 3p": 70, "Sb 5s": 16, "Sb 5p": 11, "the rest": 3}, "shares_within_0.3_eV_of_the_conduction_band_bottom_percent": {"Sb 5p": 58, "S 3p": 24, "Sb 5s": 5, "the rest": 13}, "shares_of_the_highest_filled_state_percent": {"S 3p": 70, "Sb 5s": 15, "Sb 5p": 11, "the rest": 3}, "shares_of_the_lowest_empty_state_percent": {"Sb 5p": 57, "S 3p": 27, "Sb 5s": 4, "the rest": 11}}, "ground_state": {"method": "r²SCAN+rVV10", "program": "our DFT code", "energy_above_hull_meV_per_atom": 3, "magnetic_order": "none"}, "notes_on_the_results": {"notes": ["Part of Sb 5p lies far down, among the s bands, which pull its lower mark down to −12.4 eV, and can pull its centre too, which comes out at −4.52 eV, so neither is given as a value."]}, "run_times": {"this_property": ["Our DFT code, r²SCAN+rVV10 single point with density of states (32 atoms, 48 k-points, 288-point k-mesh for the density of states): 8.0 min on 16 vCPUs (Intel Xeon)."]}}